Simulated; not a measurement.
{"formula": "V4Al23", "space_group": "P6_3/mmc", "property": "lattice thermal conductivity", "of": {"temperature_K": 600}, "method": {"name": "the phonons' Boltzmann equation with three-phonon, four-phonon and isotope scattering but none by electrons, and wave-like tunnelling between branches, on forces from r²SCAN", "program": "The DFT code, phono3py 4.13 and FourPhonon 1.3, with our own scripts for the force constants", "known_error": "In our test on six metals, against the lattice's part in published calculations that have the electrons' scattering, three came within 15% and three were about 2 to 4 times too high, and four carbides and nitrides that we checked for their high values were 4 to 9 times too high."}, "notes": ["The conductivity is a mean over directions, for the perfect lattice as it is at 0 K, whether or not that survives to this temperature.", "The force constants were fitted to the forces in 26 randomly displaced supercells, without the long-range forces of Born charges, which need a gap.", "In r²SCAN the crystal has no gap, or one of under 0.1 eV. Heat that electrons carry, which is most of a good metal's, is left out, and so is their scattering of phonons. In our test, InAs, InSb and black phosphorus, whose calculated gaps are under 0.1 eV, came within 13% of their measured conductivities. Cu, TiC and θ-TaN came within 15% of the lattice's part in published calculations that have that scattering, but W was 4 times as high. Al was about 2 to 3.5 times as high as published even without it. TiN, HfN, TaC and NbC, which were checked for their high values, were 4 to 9 times as high as published lattice parts.", "The strongest bonds set the cubic forces' share, which says little of a loosely held atom.", "The carriers' medians are weighted by the heat that each mode carries, and that of the free path needn't be the product of the other two. These medians follow whichever modes still carry the heat, so more scattering can raise them.", "Branches are counted from the lowest at each wavevector.", "The phonons' mesh has 75 wavevectors, and a listed mode's share of the heat is that of all its equivalent wavevectors together. The modes nearest Γ also stand for the longer waves that the mesh misses, so their shares, and those of the lowest frequencies, depend on the mesh.", "Tunnelling between branches is in the conductivity, and is left out of the shares of the heat and of the medians. Tunnelling isn't calculated again for any figure in grains, with one isotope or without four-phonon scattering.", "The grains' walls are taken to scatter every phonon.", "The heat capacity and the diffusivity too are the vibrations' alone.", "The supercells' electrons are smeared by 0.2 eV, which weakens any anomaly that comes from the Fermi surface.", "Wavevectors q are in the reciprocal axes of the conventional cell."], "values": {"conductivity_W_per_m_K": 2.2, "conductivity_by_axis_W_per_m_K": {"a": 2.2, "b": 2.2, "c": 2.1}, "isotopically_pure_conductivity_W_per_m_K": 2.2, "conductivity_in_100_nm_grains_W_per_m_K": 1.9, "lattice_thermal_diffusivity_mm2_per_s": 0.85, "isochoric_heat_capacity_MJ_per_m3_K": 2.54, "heat_carriers": {"median_free_path_nm": 15, "median_speed_km_per_s": 4.2, "median_lifetime_ps": 2.5, "percent_of_heat_capacity_that_carries_half_the_heat": 0.53}, "frequency_below_which_heat_is_carried_cm-1": {"50%": 78, "90%": 192}, "percent_of_heat_by_frequency_cm-1": {"0 to 50": 16, "50 to 75": 22, "75 to 100": 33, "100 to 125": 5, "125 to 150": 7, "150 to 175": 4, "175 to 200": 4, "200 to 225": 2, "225 to 250": 2, "over 250": 5}, "percent_of_heat_by_branch": {"1": 18, "2": 19, "3": 19, "4": 5, "5": 11, "6": 1, "7 to 162": 27}, "modes_that_carry_the_most_heat": [{"branch": 3, "at": "q = (1/5, 0, 0)", "equivalent_wavevectors": 6, "frequency_cm-1": 78, "speed_km_per_s": 7.3, "lifetime_ps": 3.8, "percent_of_heat": 11.0}, {"branch": 5, "at": "q = (1/5, 0, 1/3)", "equivalent_wavevectors": 12, "frequency_cm-1": 90, "speed_km_per_s": 6.8, "lifetime_ps": 2.6, "percent_of_heat": 10.6}, {"branch": 2, "at": "q = (1/5, 0, 0)", "equivalent_wavevectors": 6, "frequency_cm-1": 47, "speed_km_per_s": 4.4, "lifetime_ps": 6.2, "percent_of_heat": 6.5}, {"branch": 1, "at": "q = (1/5, 0, 1/3)", "equivalent_wavevectors": 12, "frequency_cm-1": 54, "speed_km_per_s": 4.2, "lifetime_ps": 3.8, "percent_of_heat": 5.9}, {"branch": 2, "at": "q = (1/5, 0, 1/3)", "equivalent_wavevectors": 12, "frequency_cm-1": 55, "speed_km_per_s": 4.3, "lifetime_ps": 3.6, "percent_of_heat": 5.8}, {"branch": 3, "at": "q = (0, 0, 1/3)", "equivalent_wavevectors": 2, "frequency_cm-1": 52, "speed_km_per_s": 7.8, "lifetime_ps": 6.5, "percent_of_heat": 4.8}, {"branch": 1, "at": "q = (1/5, 0, 0)", "equivalent_wavevectors": 6, "frequency_cm-1": 44, "speed_km_per_s": 4.2, "lifetime_ps": 4.9, "percent_of_heat": 4.7}, {"branch": 1, "at": "q = (0, 0, 1/3)", "equivalent_wavevectors": 2, "frequency_cm-1": 29, "speed_km_per_s": 4.3, "lifetime_ps": 11, "percent_of_heat": 2.5}], "heat_capacity_weighted_anharmonic_linewidth_percent_of_frequency": 2.8, "cubic_forces_at_classical_thermal_displacements_percent_of_harmonic": 22, "four_phonon_percent_of_heat_carrying_phonons_scattering": 8, "tunnelling_percent_of_conductivity": 32}, "structure": {"cell": {"a": 7.622, "c": 16.919}, "sites": [["V", "2a", 0, 0, 0], ["V", "6h", 0.2197, 0.4394, 0.25], ["Al", "4f", "1/3", "2/3", 0.1151], ["Al", "6h", 0.874, 0.748, 0.25], ["Al", "12k", 0.1249, 0.2498, 0.1167], ["Al", "12k", 0.2102, 0.4204, 0.5297], ["Al", "12k", 0.459, 0.918, 0.6662]], "relaxed_in": "r²SCAN", "starting_structure": "a calculated one from the Materials Project"}, "ground_state": {"method": "r²SCAN", "program": "dft", "energy_above_hull_meV_per_atom": 21, "magnetic_order": "none"}, "notes_on_the_results": {"notes": ["The conductivity would be 7% higher without four-phonon scattering, and unchanged in the relaxation-time approximation.", "Our own correction for the longest sound waves, which phono3py's mesh samples poorly, gives 14% of the conductivity.", "A separate calculation of its harmonic spectrum, by frozen waves, found no imaginary mode at its own wavevectors."]}, "run_times": {"this_property": ["Drawing of randomly displaced supercells: 4 s on 4 vCPUs (AMD EPYC).", "r²SCAN single point, 30 runs: from 67 s (162 atoms, 16 k-points) to 4.2 min (270 atoms, 12 k-points) on 16 vCPUs, summing to 69 min.", "phono3py and FourPhonon, phonon Boltzmann transport with three-phonon scattering and randomly sampled four-phonon processes, after a fit of force constants to given forces (54 atoms, 75 three-phonon q-points): 4.4 min on 16 vCPUs (AMD EPYC).", "Together these used 20 vCPU-hours."]}}